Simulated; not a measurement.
{"formula": "K3Mg2VF9", "space_group": "P-3m1", "property": "band gap", "method": {"name": "HSE06, without phonons or spin–orbit coupling", "program": "dft", "known_error": "In our tests on 44 magnetic insulators of 3d metals, HSE06 missed the measured gap, mostly an edge of absorption, by 0.7 eV on average, and was usually too wide."}, "notes": ["The least direct gap is taken within one spin.", "Excitations within a partly filled d shell can absorb light far below this gap.", "The remaining notes are on the crystal's structure and ground state.", "r²SCAN+U can choose the wrong magnetic order, or give one to a crystal that really has none."], "caution": "The crystal's structure or ground state is in some doubt; see the notes after the results.", "values": {"band_gap_eV": 4.09, "gap_type": "indirect", "valence_top_at": "L", "conduction_bottom_at": "Γ", "least_direct_gap_eV": 4.18, "least_direct_gap_at": "Γ", "sizes_of_the_largest_moments_within_atomic_spheres_μB": {"V": 2.27}}, "structure": {"cell": {"a": 5.696, "c": 6.987}, "sites": [["K", "1a", 0, 0, 0], ["K", "2d", "1/3", "2/3", 0.3359], ["Mg", "2d", "1/3", "2/3", 0.8396], ["V", "1b", 0, 0, 0.5], ["F", "3e", 0.5, 0, 0], ["F", "6i", 0.1708, 0.8292, 0.6731]], "relaxed_in": "r²SCAN+U (U = 1 eV on V)", "starting_structure": "a calculated one from the Alexandria database"}, "ground_state": {"method": "r²SCAN+U", "program": "dft", "energy_above_hull_meV_per_atom": 0, "band_gap_eV": 3.19, "magnetic_order": "ferromagnetic", "kind_of_order_is_decided_in_this_method": false}, "notes_on_the_results": {"notes": ["Both edges belong to the majority spin.", "The remaining notes are on the crystal's structure and ground state.", "The magnetic order is undecided, since the lowest states are too close to rank with confidence.", "The gap depends on the order: in r²SCAN+U and on the same k-points, another state, with opposed spins and no net moment, has a gap that is 0.09 eV wider."]}, "run_times": {"this_property": ["HSE06 single point with band energies (15 atoms, 36 k-points, bands at 4 k-points, spin-polarised): 41 s on 16 vCPUs (Intel Xeon)."]}}